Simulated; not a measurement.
{"formula": "BiSb3Se6", "space_group": "P2_1/m", "property": "point defect", "of": {"defect": "Se on Bi's site"}, "method": {"name": "r²SCAN+rVV10 supercell at one k-point, searched from several starting structures in PBEsol, corrected for its size, and set against HSE06's band edges", "program": "VASP 6.6.1, with our DFT code for the band edges and the permittivity, and pydefect 0.10.1 for the correction"}, "notes": ["Charges from +1 to −1 were calculated, in a supercell of 60 atoms whose images lie 11.9 Å apart. There, at one mean-value k-point, away from Γ, VASP relaxed twelve defect structures with PBEsol, and then, with r²SCAN+rVV10, the best at each charge that the defect held. A relaxation stops, often at its first step in the second functional, once it is predicted to gain under 4 meV more in the first or 8 meV in the second, and that gain is counted. One that runs out of steps may have up to 50 meV left. The size correction (after Kumagai and Oba) uses a static permittivity of 31 to 135 by axis.", "The remaining notes are on the crystal's structure and ground state.", "The ground state's band edges weren't searched for again with spin–orbit coupling, so its gap with that may be too wide. The ground state's two gaps alone don't show whether spin–orbit coupling has inverted the bands.", "Without spin–orbit coupling, the gap in r²SCAN+rVV10 of a compound of Pb, Bi or Po can be far wider than the real one, as it is in PbTe and Bi₂Te₃.", "With spin–orbit coupling a gap in r²SCAN+rVV10 is usually too narrow, unless the bands are inverted, so it needn't be nearer the real one than the gap without."], "caution": "Some of these results are doubtful; see the notes after them.", "structure": {"cell": {"a": 11.912, "b": 4.034, "c": 12.282, "beta": 105.68}, "sites": [["Bi", "2e", 0.1757, 0.25, 0.4963], ["Sb", "2e", 0.3521, 0.25, 0.9323], ["Sb", "2e", 0.5865, 0.25, 0.6448], ["Sb", "2e", 0.9426, 0.25, 0.1678], ["Se", "2e", 0.1313, 0.25, 0.9836], ["Se", "2e", 0.2521, 0.25, 0.2946], ["Se", "2e", 0.5859, 0.25, 0.9066], ["Se", "2e", 0.6128, 0.25, 0.4397], ["Se", "2e", 0.7589, 0.25, 0.2428], ["Se", "2e", 0.975, 0.25, 0.6204]], "relaxed_in": "r²SCAN+rVV10", "starting_structure": "a calculated one from the Alexandria database"}, "values": {"host_band_gap_eV": 0.83, "stable_charges": [1, -1], "further_charges_may_be_stable": true, "transition_levels": [{"charges": "+1/-1", "above_valence_band_eV": 0.02, "below_conduction_band_eV": 0.8}], "formation_energy_with_fermi_level_at_valence_band_top_eV": {"+1": 0.81, "-1": 0.86}, "formation_energy_with_fermi_level_in_mid_gap_eV": 0.44, "growth_for_these_energies": {"favours_the_defect": "most", "chemical_potentials_from_elements_at_0_K_eV": {"Se": -0.01, "Bi": -1.08}, "in_equilibrium_with": ["the phases into which the crystal would decompose, in its place", "solid Bi₂Se₃ from the Materials Project", "solid Sb₂Se₃ from the Materials Project", "solid SbSe₂ (structure by analogy)"]}, "opposite_growth": {"chemical_potentials_from_elements_at_0_K_eV": {"Se": -0.48, "Bi": -0.37}, "in_equilibrium_with": ["the phases into which the crystal would decompose, in its place", "elemental Sb", "solid Bi₂Se₃ from the Materials Project", "solid Sb₂Se₃ from the Materials Project"], "adds_to_formation_energy_eV": 1.18}}, "ground_state": {"method": "r²SCAN+rVV10", "program": "our DFT code", "energy_above_hull_meV_per_atom": 23, "magnetic_order": "none"}, "notes_on_the_results": {"notes": ["Aligned by the mean electrostatic potential, HSE06's valence-band top lies 0.16 eV below r²SCAN+rVV10's, and its conduction-band bottom 0.12 eV above r²SCAN+rVV10's, whose gap is 0.55 eV with the supercell's settings. These values leave out spin–orbit coupling, which narrows the ground state's gap by 0.24 eV. Unless it is said below, a deep level stays put while those edges move, so its depth changes by that edge's shift.", "The level (+1/−1) takes more than one electron at once, but there the charge 0 lies 0.02 eV higher by a hydrogen-like estimate, so near that a negative U isn't shown.", "At a charge of +1, it has 5 Se at 2.38 to 3.26 Å, where Bi had 6 Se at 2.82 to 3.16 Å (of which 1 Se is now 3.51 Å away), and lies 0.7 Å off the site. At a charge of −1, it has 3 Se at 2.38 to 3.34 Å, where Bi had 6 Se at 2.82 to 3.16 Å (of which 3 Se are now 3.37 to 3.44 Å away), and lies 0.7 Å off the site.", "These energies put the crystal 23 meV per atom above its competing phases of other formulas, which is within the functional's error, so it is taken as level with them, which narrows the chemical potentials' range or fixes them.", "The level (+1/−1) lies so near the valence-band top that the charge +1 may not be stable. Only the nearest neighbours are listed, so longer bonds may be left out."], "on_the_method": {"known_error": "This sort of defect wasn't checked systematically, but donors' levels deeper than 0.1 eV were 0.4 eV from measured ones on average, and anion vacancies' 0.6 eV; formation energies were 0.5 eV off for Schottky and Frenkel pairs, nearly all in halides, and a like calculation of neutral oxygen vacancies was 0.8 eV off."}}, "run_times": {"this_property": ["Our DFT code, r²SCAN single point, 2 runs (20 atoms): 9 s (18 k-points) and 41 s (72 k-points) on 4 vCPUs.", "Our DFT code, r²SCAN single point with band energies, 2 runs (20 atoms, 48 k-points): 61 s (bands at 26 k-points) and 90 s (bands at 101 k-points) on 4 vCPUs (Intel Xeon 6975P-C).", "Our DFT code, r²SCAN single point with band energies (20 atoms, 48 k-points, bands at 53 k-points): 3 s on one H100 GPU.", "Our DFT code, HSE06 single point with band energies (20 atoms, 36 k-points, bands at 7 k-points): 2.4 h on 32 vCPUs (Intel Xeon).", "Our DFT code, r²SCAN single point with band energies (20 atoms, 36 k-points, bands at 4 k-points): 65 s on 4 vCPUs (Intel Xeon).", "Our DFT code, r²SCAN DFPT Γ-point phonons, permittivity and Born charges with their ground state (20 atoms, 48 k-points, 144-point k-mesh for the density and further k-points of its own for the field's response): 6.9 min on 16 vCPUs (AMD EPYC).", "Our DFT code, r²SCAN DFPT Γ-point phonons with their ground state (20 atoms, 180 k-points): 5.4 min on 16 vCPUs (AMD EPYC).", "pydefect, finite-size charge corrections, 10 runs: 1 to 2 s each on 4 vCPUs (AMD EPYC), summing to 19 s.", "Its runs, timed or not, include those on the perfect crystal, and any on an element, but not those behind its hull of competing phases."]}}